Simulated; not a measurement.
{"formula": "Pd3In", "space_group": "Pm-3m", "property": "plasma frequency and Fermi velocity", "method": {"name": "r²SCAN", "program": "The DFT code and BoltzTraP2 26.3.1", "known_error": "In our tests on 28 metals, its plasma frequencies missed the measured ones by 13% in the median and were mostly too high, most of all in the magnets Fe and FeSn, at 1.7 and 2.6 times the measured."}, "notes": ["BoltzTraP2 interpolated the bands from 140 irreducible k-points. The sums over the Fermi surface are at 300 K, without spin–orbit coupling. The plasma frequency is Drude's, unscreened. All electrons are taken to have one mean free path λ, which isn't calculated. Correlations that make electrons heavier are left out.", "The remaining notes are on the crystal's structure and ground state.", "A real form can lie above another if it is made at high pressure or temperature. DFT can also misrank two forms, as r²SCAN puts rutile above anatase, and hcp Co above bcc."], "caution": "The crystal's structure or ground state is in some doubt; see the notes after the results.", "structure": {"cell": {"a": 3.999}, "sites": [["Pd", "3c", 0, 0.5, 0.5], ["In", "1a", 0, 0, 0]], "relaxed_in": "r²SCAN", "starting_structure": "a calculated one from the Materials Project"}, "values": {"plasma_frequency_eV": 5.21, "rms_fermi_velocity_1e5_m_per_s": 4.69, "resistivity_times_mean_free_path_1e-16_ohm_m2": 10.0}, "ground_state": {"method": "r²SCAN", "program": "dft", "energy_above_hull_meV_per_atom": 30, "magnetic_order": "none"}, "notes_on_the_results": {"notes": ["The remaining notes are on the crystal's structure and ground state.", "The crystal lies 30 meV per atom above another structure of this formula, one from the Materials Project in space group I4/mmm."]}, "run_times": {"this_property": ["r²SCAN single point with band energies, 3 runs (4 atoms, 686 k-points): from 8 s (bands at 140 k-points) to 12 s (bands at 55 k-points) on 4 vCPUs, summing to 31 s.", "BoltzTraP2, band interpolation and Boltzmann transport, 2 runs (4 atoms, 6 bands): 15 s (55 irreducible k-points) and 15 s (140 irreducible k-points) on 4 vCPUs (Intel Xeon).", "Together these used 4.1 vCPU-minutes."]}}